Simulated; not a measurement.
{"material": "amorphous SiO₂/largely crystalline HfO₂ with an oxide layer of 50% Mo and 50% Pr", "family": "dipole layers between amorphous silica and largely crystalline hafnia", "design": {"dopant": "Pr", "codopant": "Mo", "share": 50}, "added_cations_1e14_per_cm2": {"Mo": 3.63, "Pr": 3.63}, "method": "Learned potentials made this structure. NEP89 quenched the two films, and PET-MAD relaxed them, and then, with every mass set to 25 u, melted the middle of the stack at 5000 K, held it at 3200 K for 4.5 ps, cooled it to 1400 K in 9 ps and then to 100 K, and relaxed it. r²SCAN in our DFT code at 500 eV (PAW, Γ point, dipole correction) then relaxed it for up to 12 steps, towards 0.12 eV/Å. Atoms tagged 0 stayed where the potentials put them, and those tagged 2 moved as one body. The undoped stacks' and crystalline oxides' values were calculated beforehand in our DFT code, with the same PAW files. A threshold shift is the vacuum step of a blank, which is the same stack with a layer of HfO₂, less this stack's. The learned potential is poor for open 4f shells, so it melted La in place of Pr, and only the DFT relaxation tells the two apart. There Pr is trivalent, with its 4f electrons held in the core, so their levels are left out of the gap.", "check_against_measurements": "This method missed its check: for six elements, differences between mean shifts were 0.32 V off, where 0.25 was allowed and predicting no change gives 0.44. That supports a large change's direction, and not its size. The other quantities are unchecked. No measured shift was compared for Mo. No measured shift was compared for Pr.", "limits": "There is no silicon channel, gate metal or fixed charge, and the layer was put at the interface by hand. The potentials have no explicit long-range electrostatics. PET-MAD's energies favour large dipoles more than r²SCAN's do, so it probably exaggerates differences between layers. The slab's free faces can set its gap. The melt's height is fixed by an assumed volume for each oxide, which the added thickness mostly repeats.", "note": "This is one small glass. Its step scatters from glass to glass by 0.6 to 1.2 V, depending on the layer, so only the mean of many is a prediction. A state's shares are as our DFT code divides it among the atoms, and another division would give other shares.", "caution": "Some of these results are doubtful; see the notes after them.", "zero_of_the_shifts": "The blank only adds HfO₂ to HfO₂, which should shift nothing, yet its vacuum step lies 0.26 ± 0.05 V from that of the stack with no layer, for an unknown cause. So the zero of these shifts is unsure by about that much, and those from the blank were mostly more negative than the measured ones.", "threshold_shift_of_all_cells_V": {"mean": -0.447, "standard_error": 0.077, "cells": 127, "mean_from_the_stack_with_no_layer": -0.185}, "r2SCAN": {"vacuum_step_hafnia_less_silica_eV": -1.191, "slab_gap_eV": 2.601, "highest_filled_state_shares": {"Si": 0.0, "O": 0.95, "Hf": 0.05, "Mo": 0.0, "Pr": 0.0}, "lowest_empty_state_shares": {"Si": 0.0, "O": 0.4, "Hf": 0.03, "Mo": 0.56, "Pr": 0.01}, "threshold_shift_V": -0.951, "largest_force_left_eV_per_angstrom": 0.077, "dopants": {"Mo": {"effective_coordination_number": 3.99, "oxygen_bond_angstrom": 1.782, "share_of_its_oxygens_on_Si": 0.0, "share_of_its_oxygens_on_Hf": 0.62}, "Pr": {"effective_coordination_number": 5.11, "oxygen_bond_angstrom": 2.39, "share_of_its_oxygens_on_Si": 0.29, "share_of_its_oxygens_on_Hf": 0.53}}, "Si_O_Si_bridges": 45, "oxygens_on_one_Si": 6, "O_O_bonds": 0}, "structure_from_the_learned_potentials": {"cell_angstrom": [10.5, 10.5, 30.0], "elements": "Si Si O O O Si O Si Si O O Si O O Si O O O O O O Si O O Si Si Si Si O O O Si O O O O Si O Si O O O O O Si O O O Si O O Si O Si O O Si O O O Si O Si O O O O O Si O Si O Hf O Hf O O O O O O O O O Hf Hf Hf Hf O O O O O O O Hf Hf Hf O O O O O Hf Hf O O O O Hf O Hf O O O Hf O Hf Hf O Hf O O Hf O O O O Hf Hf Hf O Hf O O O O O Hf O Hf O O O O O O Mo O O O O Pr Mo O Mo Pr O O O O O O O Pr O Pr O O Mo", "tags": "11010011101110000100101101000010011000100000001101111100010111110011101111111111112121212122211211222122222122221212212212121221212111212111122211111111111111111111111111", "positions_angstrom": [[9.68, 7.118, 12.428], [5.715, 7.509, 9.423], [6.332, 1.3, 5.138], [10.262, 5.294, 15.544], [5.314, 8.679, 8.346], [4.929, 1.329, 5.992], [5.843, 3.016, 10.311], [7.283, 3.855, 10.353], [0.564, 0.265, 11.542], [9.841, 3.925, 6.865], [6.836, 5.254, 11.075], [9.639, 4.028, 12.218], [4.514, 1.888, 12.306], [1.359, 10.039, 5.385], [8.41, 9.022, 7.332], [3.289, 8.158, 5.565], [5.456, 6.79, 6.361], [9.398, 7.94, 13.771], [3.045, 9.826, 7.578], [9.927, 9.384, 6.903], [4.538, 6.506, 9.912], [8.284, 3.799, 7.327], [2.934, 3.104, 10.44], [0.489, 4.198, 11.303], [10.483, 0.13, 6.03], [5.834, 8.325, 12.239], [7.74, 1.018, 5.912], [6.879, 6.454, 7.056], [4.402, 2.863, 6.072], [0.426, 1.409, 6.9], [0.773, 1.785, 11.184], [3.821, 6.833, 6.344], [3.861, 0.31, 5.302], [0.732, 7.066, 11.89], [2.028, 5.752, 9.848], [8.003, 7.577, 6.727], [0.567, 2.962, 7.292], [3.082, 6.84, 7.823], [1.269, 3.078, 10.387], [7.867, 2.301, 6.899], [8.279, 9.181, 8.924], [9.19, 0.723, 5.159], [6.716, 6.516, 8.675], [3.444, 5.372, 5.718], [4.472, 10.071, 8.351], [1.948, 3.514, 6.717], [9.84, 3.332, 13.665], [4.048, 10.35, 9.912], [2.856, 9.693, 5.948], [0.102, 7.6, 9.397], [8.444, 3.29, 11.368], [3.413, 5.802, 8.997], [6.28, 8.276, 10.701], [4.419, 3.089, 11.225], [8.104, 3.951, 8.919], [0.556, 2.949, 8.91], [3.469, 4.04, 6.667], [0.771, 7.442, 18.999], [7.447, 10.14, 6.694], [7.761, 4.433, 20.059], [5.885, 5.268, 12.423], [2.082, 10.263, 11.855], [1.336, 7.141, 10.38], [9.178, 5.58, 12.601], [3.98, 4.497, 8.172], [5.157, 0.792, 7.526], [2.552, 8.224, 10.394], [5.685, 8.728, 17.227], [3.257, 9.506, 11.075], [7.414, 4.981, 6.631], [9.493, 8.694, 9.942], [10.381, 9.998, 10.289], [8.707, 9.854, 13.936], [7.58, 9.554, 18.651], [9.337, 3.452, 18.923], [0.56, 2.277, 19.151], [5.65, 7.906, 21.115], [2.537, 1.64, 16.334], [6.872, 6.995, 18.715], [5.939, 0.072, 20.719], [2.488, 5.378, 20.569], [9.337, 2.495, 21.139], [2.334, 9.499, 24.853], [4.081, 10.387, 19.143], [2.332, 2.815, 23.328], [0.677, 6.473, 20.782], [5.831, 8.064, 23.333], [7.496, 1.374, 20.788], [4.082, 6.661, 22.847], [5.755, 2.525, 21.176], [9.333, 9.495, 24.858], [7.582, 9.183, 23.041], [2.331, 1.439, 24.8], [9.526, 7.691, 21.073], [7.865, 9.297, 15.782], [4.084, 0.15, 24.425], [2.355, 9.204, 19.412], [0.064, 6.2, 17.273], [2.332, 6.689, 24.803], [0.582, 9.182, 23.037], [0.585, 6.662, 22.846], [2.588, 9.701, 14.658], [0.582, 3.932, 23.035], [5.832, 2.816, 23.328], [7.583, 0.148, 24.426], [2.33, 4.248, 24.854], [7.581, 6.663, 22.847], [5.388, 1.488, 16.354], [4.081, 1.412, 22.844], [7.583, 5.399, 24.426], [0.585, 1.411, 22.842], [9.332, 2.815, 23.327], [0.101, 4.716, 20.055], [5.834, 4.244, 24.857], [3.694, 2.653, 18.818], [4.082, 5.399, 24.428], [7.584, 1.411, 22.843], [5.645, 9.047, 19.416], [0.583, 5.398, 24.425], [9.333, 6.686, 24.8], [0.364, 1.016, 20.754], [4.083, 3.933, 23.04], [2.304, 7.874, 21.174], [9.332, 8.065, 23.332], [2.297, 0.135, 20.869], [4.085, 9.185, 23.036], [9.332, 1.435, 24.796], [3.888, 3.898, 16.172], [2.334, 8.065, 23.33], [4.105, 1.321, 20.694], [0.583, 0.15, 24.424], [3.919, 7.824, 19.147], [4.067, 6.655, 20.756], [9.051, 10.452, 20.793], [5.832, 9.493, 24.862], [9.368, 2.77, 16.806], [9.333, 4.246, 24.855], [2.423, 2.646, 21.153], [1.935, 3.784, 19.504], [7.097, 6.643, 15.935], [9.372, 8.839, 19.47], [5.834, 1.433, 24.795], [7.583, 3.933, 23.038], [5.83, 6.684, 24.803], [5.659, 6.843, 12.829], [10.066, 0.12, 12.777], [2.152, 9.645, 17.388], [1.375, 9.348, 15.83], [6.789, 9.315, 13.098], [1.312, 4.578, 17.666], [4.387, 9.154, 12.241], [1.045, 7.61, 15.975], [7.85, 0.997, 16.842], [7.303, 8.04, 16.93], [4.486, 4.539, 11.982], [3.969, 2.406, 16.977], [5.292, 0.621, 13.878], [6.453, 4.174, 17.486], [5.122, 5.181, 19.769], [8.902, 5.187, 17.9], [7.88, 2.01, 18.922], [8.876, 7.986, 11.269], [7.535, 0.994, 14.473], [0.434, 10.022, 19.271], [0.747, 3.243, 15.53], [9.124, 7.826, 17.605], [8.07, 4.539, 15.228], [10.316, 10.292, 15.524], [6.519, 4.472, 13.655], [6.687, 5.182, 18.899]]}, "structure_after_r2SCAN": {"cell_angstrom": [10.5, 10.5, 30.0], "elements": "Si Si O O O Si O Si Si O O Si O O Si O O O O O O Si O O Si Si Si Si O O O Si O O O O Si O Si O O O O O Si O O O Si O O Si O Si O O Si O O O Si O Si O O O O O Si O Si O Hf O Hf O O O O O O O O O Hf Hf Hf Hf O O O O O O O Hf Hf Hf O O O O O Hf Hf O O O O Hf O Hf O O O Hf O Hf Hf O Hf O O Hf O O O O Hf Hf Hf O Hf O O O O O Hf O Hf O O O O O O Mo O O O O Pr Mo O Mo Pr O O O O O O O Pr O Pr O O Mo", "tags": "11010011101110000100101101000010011000100000001101111100010111110011101111111111112121212122211211222122222122221212212212121221212111212111122211111111111111111111111111", "positions_angstrom": [[9.653, 7.105, 12.407], [5.708, 7.505, 9.419], [6.332, 1.3, 5.138], [10.098, 5.258, 15.491], [5.314, 8.679, 8.346], [4.929, 1.329, 5.992], [5.804, 3.007, 10.28], [7.244, 3.846, 10.333], [0.53, 0.241, 11.503], [9.841, 3.925, 6.865], [6.787, 5.245, 11.048], [9.57, 4.018, 12.208], [4.462, 1.865, 12.272], [1.359, 10.039, 5.385], [8.41, 9.022, 7.332], [3.289, 8.158, 5.565], [5.456, 6.79, 6.361], [9.369, 7.948, 13.738], [3.045, 9.826, 7.578], [9.927, 9.384, 6.903], [4.529, 6.508, 9.908], [8.284, 3.799, 7.327], [2.896, 3.082, 10.428], [0.442, 4.168, 11.314], [10.483, 0.13, 6.03], [5.781, 8.295, 12.227], [7.74, 1.018, 5.912], [6.879, 6.454, 7.056], [4.402, 2.863, 6.072], [0.426, 1.409, 6.9], [0.734, 1.76, 11.155], [3.821, 6.833, 6.344], [3.861, 0.31, 5.302], [0.71, 7.054, 11.877], [2.023, 5.736, 9.845], [8.003, 7.577, 6.727], [0.567, 2.962, 7.292], [3.082, 6.84, 7.823], [1.238, 3.067, 10.391], [7.867, 2.301, 6.899], [8.279, 9.181, 8.924], [9.19, 0.723, 5.159], [6.716, 6.516, 8.675], [3.444, 5.372, 5.718], [4.472, 10.071, 8.351], [1.948, 3.514, 6.717], [9.721, 3.299, 13.648], [4.026, 10.346, 9.907], [2.856, 9.693, 5.948], [0.085, 7.553, 9.375], [8.388, 3.27, 11.354], [3.407, 5.8, 8.996], [6.262, 8.274, 10.702], [4.383, 3.066, 11.202], [8.104, 3.951, 8.919], [0.556, 2.949, 8.91], [3.469, 4.04, 6.667], [0.624, 7.36, 18.938], [7.447, 10.14, 6.694], [7.557, 4.387, 19.987], [5.828, 5.244, 12.391], [2.045, 10.248, 11.85], [1.319, 7.121, 10.37], [9.133, 5.577, 12.554], [3.98, 4.497, 8.172], [5.157, 0.792, 7.526], [2.524, 8.216, 10.378], [5.561, 8.691, 17.116], [3.22, 9.502, 11.058], [7.414, 4.981, 6.631], [9.492, 8.662, 9.922], [10.401, 9.956, 10.239], [8.654, 9.853, 13.904], [7.422, 9.498, 18.581], [9.122, 3.362, 18.869], [0.35, 2.184, 19.047], [5.454, 7.781, 21.022], [2.428, 1.676, 16.136], [6.687, 6.953, 18.628], [5.749, -0.061, 20.638], [2.304, 5.261, 20.469], [9.138, 2.393, 21.05], [2.128, 9.374, 24.767], [3.908, 10.272, 19.065], [2.126, 2.69, 23.242], [0.498, 6.368, 20.704], [5.625, 7.939, 23.248], [7.303, 1.231, 20.718], [3.876, 6.536, 22.762], [5.553, 2.398, 21.091], [9.127, 9.37, 24.772], [7.376, 9.058, 22.955], [2.125, 1.314, 24.714], [9.34, 7.576, 20.988], [7.828, 9.25, 15.758], [3.878, 0.025, 24.339], [2.173, 9.1, 19.334], [-0.08, 6.128, 17.203], [2.126, 6.564, 24.717], [0.376, 9.058, 22.952], [0.379, 6.537, 22.761], [2.575, 9.608, 14.637], [0.376, 3.808, 22.949], [5.626, 2.691, 23.242], [7.377, 0.024, 24.34], [2.124, 4.123, 24.768], [7.375, 6.538, 22.761], [5.255, 1.438, 16.274], [3.875, 1.287, 22.758], [7.377, 5.274, 24.341], [0.379, 1.286, 22.756], [9.126, 2.69, 23.242], [-0.079, 4.615, 19.97], [5.628, 4.119, 24.771], [3.502, 2.538, 18.731], [3.876, 5.274, 24.343], [7.378, 1.286, 22.757], [5.469, 8.921, 19.316], [0.377, 5.274, 24.34], [9.127, 6.561, 24.715], [0.195, 0.929, 20.667], [3.877, 3.808, 22.954], [2.122, 7.757, 21.095], [9.126, 7.94, 23.246], [2.115, 0.008, 20.797], [3.88, 9.06, 22.95], [9.126, 1.31, 24.71], [3.842, 3.934, 16.204], [2.128, 7.94, 23.245], [3.919, 1.194, 20.609], [0.377, 0.025, 24.338], [3.732, 7.712, 19.048], [3.876, 6.544, 20.659], [8.883, 10.349, 20.739], [5.626, 9.368, 24.776], [9.134, 2.674, 16.749], [9.127, 4.121, 24.769], [2.185, 2.509, 21.056], [1.744, 3.674, 19.414], [6.988, 6.593, 15.828], [9.199, 8.754, 19.413], [5.628, 1.308, 24.709], [7.377, 3.808, 22.952], [5.624, 6.559, 24.717], [5.579, 6.815, 12.801], [9.988, 0.093, 12.702], [1.978, 9.681, 17.329], [1.298, 9.291, 15.756], [6.721, 9.269, 13.116], [1.156, 4.479, 17.576], [4.343, 9.14, 12.228], [0.95, 7.562, 15.957], [7.598, 0.904, 16.818], [7.182, 7.978, 16.843], [4.427, 4.525, 11.941], [3.835, 2.391, 16.892], [5.201, 0.539, 13.849], [6.351, 4.101, 17.375], [4.932, 5.106, 19.605], [8.747, 5.113, 17.84], [7.646, 1.944, 18.877], [8.857, 7.969, 11.242], [7.442, 0.959, 14.458], [0.255, 9.934, 19.2], [0.54, 3.138, 15.54], [8.971, 7.731, 17.564], [7.92, 4.439, 15.274], [10.272, 10.268, 15.413], [6.452, 4.437, 13.61], [6.525, 5.126, 18.794]]}, "notes_on_the_results": {"known_limit": "Where our DFT code holds a lanthanide's 4f shell in the core, it uses pslibrary's PAW files with an added f projector. That projector was set by agreement with VASP, so a repeat in VASP isn't wholly independent. "}, "run_times": ["melt and quench of 2 cells with the learned potential PET-MAD, 64 runs (170 atoms): 4,188 to 8,327 s each on 4 vCPUs (AMD EPYC).", "r²SCAN relaxation in our DFT code, 128 runs (170 atoms): 178 to 1,289 s each on 16 vCPUs (AMD EPYC, Intel Xeon).", "HSE06 single point in our DFT code, 4 runs (170 atoms): 519 to 1,327 s each on 16 vCPUs (AMD EPYC, Intel Xeon)."]}